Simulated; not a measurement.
{"property": "how strain changes a hop's barrier", "host": "wurtzite AlN", "formula": "AlN", "defect": "an interstitial Ca", "symbol": "Ca_i", "method": "Plane-wave PAW DFT, in a supercell of 160 sites with one k-point away from Γ, Gaussian smearing of 0.01 eV and no symmetry, at 0 K and without vibrations, dispersion or spin–orbit coupling. The starts are the lowest form and the highest saddle of the lowest path for long-range travel that a search with elastic bands had found in r²SCAN, without strain and with an older build. r²SCAN relaxed the atoms to 0.005 eV/Å without strain, and to 0.01 at each strain of the series. The saddle, to twice those forces, came from a minimum-mode search that tested its curvature and order once but not its ends, and was mostly followed by relaxations across that mode and our own Newton steps along it. HSE06 and PBEsol each moved the atoms again, without strain. Each method has its own lattice and elastic constants, and its cutoff's middle is 570 eV in r²SCAN, 510 eV in HSE06 and 510 eV in PBEsol. Each relaxed cell was searched for lower electronic states. A strained one starts from the unstrained structure and magnetic order, so another form may come lower under strain. Dipoles come from the stress less the perfect supercell's, averaged over the defect's own symmetry. Charged formation energies have Kumagai and Oba's correction, with r²SCAN's static permittivity and its slope in the strain. Their dipoles take the band edge's own slope, in place of the program's estimated offset. A barrier is a plain difference of energies.", "known_error": "This kind missed its check against measurements. The main methods missed five measured migration volumes, all small, by 93% of their mean size on average. Only one was in a host with a gap, germanium, where r²SCAN has the right sign but over twice the size. No saddle's anisotropy was checked. A migration volume can depend on the supercell's size, mostly in oxides and Ge. In r²SCAN a larger supercell changed 13 of 77 migration volumes by over 10% and 0.5 Å³, with a median of 19% among those. Ten of them were among the 32 in oxides, and two among the five in Ge.", "definitions": "Strain and stress are positive in tension. The conventional cell's a lies along x and its b in the plane of x and y, and tensors are listed as xx, yy, zz, yz, xz and xy. The elastic dipole is minus the formation energy's slope in the strain, with the atoms' chemical potentials fixed. The relaxation volume is that energy's slope in the pressure, where 1 Å³ is 6.24 meV/GPa. It's the crystal's change of volume at a fixed number of sites. An atom's listed neighbours are only its nearest, and may leave out bonds that are over about a tenth longer. A charged defect's values depend on where its electrons go, and have the Fermi level tied to the valence band's top unless they name the conduction band. Where a strain splits either edge, dipoles and slopes take its mean. The barrier is the saddle's energy over the lowest form's, which needn't lie beside it, and leaves out the defect's formation. The migration dipole is the saddle's less the mean over the lowest form's orientations, and a positive migration volume means that pressure raises the barrier. Under biaxial strain the crystal is a film on the named plane with a free face, and under uniaxial stress a bar along the named direction with free sides, both by linear elasticity. Slopes are for the printed orientation under each equivalent plane or direction. The series takes at each sign the one that lowers the energy most, as if the defect could turn, and does so for the form and the saddle separately, so it gives the easiest copy of this hop, which needn't be enough for long-range travel. The barrier's slopes hold only while a strain splits the lowest form's orientations by less than kT.", "notes": ["This charge needn't be the stable one at a given Fermi level.", "The series changes the barrier by more than the margin at which the search met another form. No such rival was strained, so at the larger strains this needn't be the barrier to travel.", "Without strain, one such path runs only within one plane, or any equivalent one, and the search found none as low that spreads further."], "host_crystal": {"space_group": "P6_3mc", "a_b_c_Å": {"r²SCAN": [3.107, 3.107, 4.979], "HSE06": [3.105, 3.105, 4.968], "PBEsol": [3.113, 3.113, 4.982]}, "volume_per_atom_Å3": {"r²SCAN": 10.41, "HSE06": 10.37, "PBEsol": 10.45}, "bulk_modulus_GPa": {"r²SCAN": 210, "HSE06": 212, "PBEsol": 200}, "elastic_constants_in_r²SCAN_GPa": {"C11": 407, "C12": 137, "C13": 105, "C33": 383, "C44": 123, "C66": 135}, "band_gap_eV": {"r²SCAN": 4.91, "HSE06": 5.62, "PBEsol": 4.11}, "gap_under_pressure_meV_per_GPa": {"r²SCAN": 42.1, "HSE06": 43.7, "PBEsol": 41.2}}, "lowest_form": {"charge": 2, "net_spin_μB": 0, "structure_in_r²SCAN": {"point_group_within_0.1_Å": "m", "in_words": "One Ca lies between the sites, with 1 N at 2.07 Å, 4 N at 2.28 Å, 5 Al at 2.44 to 2.56 Å, 1 N at 2.70 Å and 1 Al at 2.85 Å. One Al lies between the sites, with 4 N at 1.79 to 1.91 Å, 1 Ca at 2.44 Å and 3 Al at 2.45 to 2.53 Å. A site of Al, which in the perfect crystal has 4 neighbours at a mean 1.89 Å, is empty, with 3 N at 1.96 to 2.01 Å and 1 N at 2.51 Å from its middle. The host's other largest moves are N by 0.61 Å.", "nearest_atoms_Å": ["Al 0.44 -0.25 -1.04", "Ca -0.78 0.45 0.96", "N 1.95 -1.13 -0.66", "N 0.36 -0.21 -2.93", "N -1.24 -1.09 -0.67", "N 0.32 1.62 -0.67", "N 0.33 -0.19 2.59", "N -1.17 2.47 1.94", "N -2.73 -0.23 1.94", "Al 2.07 -1.21 -2.59", "Al -1.25 2.67 -0.05", "Al -2.93 -0.25 -0.06", "Al 0.34 1.75 -2.58", "Al -1.34 -1.17 -2.58", "Al 0.43 1.69 2.83", "Al -1.25 -1.23 2.83", "N -2.74 1.58 -0.52", "Al -2.79 1.61 2.60"]}, "Bader_charges_and_volumes_in_r²SCAN": "Ca +1.25 e and 9.7 Å³; Al +2.48 e and 3.6 Å³; the perfect host's Al +2.50 e and 3.7 Å³; the perfect host's N -2.50 e and 17.1 Å³", "elastic_dipole_eV": {"r²SCAN": [16.7, 17.3, 40.9, -0.9, 1.5, 0.6], "HSE06": [16.3, 17.0, 40.1, -0.9, 1.5, 0.6], "PBEsol": [15.6, 16.3, 38.4, -0.8, 1.4, 0.6]}, "relaxation_volume_Å3": {"r²SCAN": 19.9, "HSE06": 19.3, "PBEsol": 19.5}, "relaxation_volume_with_the_Fermi_level_at_the_conduction_band_Å3": {"r²SCAN": 33.3, "HSE06": 33.3, "PBEsol": 32.7}}, "saddle": {"charge": 2, "net_spin_μB": 0, "structure_in_r²SCAN": {"point_group_within_0.1_Å": "m", "in_words": "One Ca lies between the sites, with 1 N at 1.99 Å, 1 Al at 2.21 Å, 3 N at 2.39 to 2.46 Å and 3 Al at 2.70 to 2.77 Å. One Al lies between the sites, with 4 N at 1.78 to 1.87 Å, 1 Ca at 2.21 Å and 3 Al at 2.42 to 2.43 Å. One N lies between the sites, with 4 Al at 1.91 to 2.05 Å and 1 Ca at 1.99 Å. A site of Al, which in the perfect crystal has 4 neighbours at a mean 1.89 Å, is empty, with 3 N at 1.92 to 1.95 Å from its middle. A site of N, which in the perfect crystal has 4 neighbours at a mean 1.89 Å, is empty, with 3 Al at 2.10 to 2.12 Å from its middle. The host's other largest moves are Al by 0.34 Å, Al by 0.33 Å, Al by 0.32 Å and Al by 0.31 Å.", "nearest_atoms_Å": ["Al -0.02 -0.01 -2.20", "Ca 0.06 0.04 0.01", "N -0.01 -0.01 2.00", "N -0.02 -0.01 -3.98", "N -1.54 -0.89 -1.61", "N 1.53 -0.90 -1.64", "N -0.01 1.77 -1.63", "Al -0.03 1.91 1.96", "Al -1.67 -0.96 1.93", "Al 1.64 -0.97 1.95", "Al -0.02 -0.01 4.05", "Al -1.74 -1.01 -3.56", "Al 1.71 -1.01 -3.58", "Al -0.02 2.00 -3.58"]}, "Bader_charges_and_volumes_in_r²SCAN": "Ca +1.31 e and 11.0 Å³; Al +2.49 e and 3.2 Å³; N -2.35 e and 14.6 Å³", "elastic_dipole_eV": {"r²SCAN": [10.3, 10.5, 48.5, -0.3, -0.6, -0.2], "HSE06": [10.0, 10.0, 47.8, 0.0, 0.0, 0.0], "PBEsol": [9.5, 9.7, 45.7, -0.3, -0.5, -0.1]}, "relaxation_volume_Å3": {"r²SCAN": 18.9, "HSE06": 18.3, "PBEsol": 18.6}, "relaxation_volume_with_the_Fermi_level_at_the_conduction_band_Å3": {"r²SCAN": 32.4, "HSE06": 32.3, "PBEsol": 31.8}}, "hop": {"largest_moves_between_its_ends": "Ca by (-2.2, 0.0, 0.0) Å", "barrier_eV": {"r²SCAN": 0.73, "HSE06": 0.76, "PBEsol": 0.73}, "migration_dipole_eV": {"r²SCAN": [-6.7, -6.5, 7.6, -0.3, -0.6, -0.2], "HSE06": [-6.7, -6.7, 7.7, 0.0, 0.0, 0.0], "PBEsol": [-6.4, -6.3, 7.3, -0.3, -0.5, -0.1]}, "migration_volume_Å3": {"r²SCAN": -1.0, "HSE06": -1.0, "PBEsol": -0.9}, "slopes_of_the_barrier": {"meV_per_%_of_biaxial_strain": {"(0 0 1)": {"r²SCAN": 175, "HSE06": 178, "PBEsol": 171}}, "meV_per_%_of_strain_under_uniaxial_stress": {"[1 0 0], [1 1 0]": {"r²SCAN": 64, "HSE06": 63, "PBEsol": 61}, "[0 1 0]": {"r²SCAN": 60, "HSE06": 63, "PBEsol": 58}}}, "classical_rates_with_an_assumed_prefactor_of_1e13_per_s": {"at_400_°C": {"log10_of_hops_per_s": {"r²SCAN": 7.5, "HSE06": 7.3, "PBEsol": 7.5}, "factor_at_1_GPa_of_pressure": {"r²SCAN": 1.1, "HSE06": 1.1, "PBEsol": 1.1}, "range_of_the_methods_in_decades": 0.2}, "at_1000_°C": {"log10_of_hops_per_s": {"r²SCAN": 10.1, "HSE06": 10.0, "PBEsol": 10.1}, "factor_at_1_GPa_of_pressure": {"r²SCAN": 1.1, "HSE06": 1.1, "PBEsol": 1.1}, "range_of_the_methods_in_decades": 0.1}}}, "agreement_of_the_methods": "Each of the defect's volumes and slopes has 3 methods. Of the 8 that aren't close to zero, they agree on every sign, and their range is a median 3% of the largest size.", "series_in_r²SCAN": {"hydrostatic_pressure": {"volume_change_%": [-1.5, 0.0, 1.5], "pressure_GPa": [3.24, 0.0, -3.05], "lowest_form": {"mean_distance_from_Ca_to_its_5_nearest_N_Å": [2.232, 2.24, 2.249]}, "saddle": {"mean_distance_from_Ca_to_its_1_nearest_N_Å": [1.985, 1.992, 2.0]}, "barrier_eV": [0.71, 0.73, 0.748]}, "biaxial_strain_on_(0 0 1)": {"strain_%": [-2.0, -1.0, 0.0, 1.0, 2.0], "stress_GPa": [-10.58, -5.08, 0.0, 4.68, 8.97], "volume_change_per_unit_strain": 1.45, "lowest_form": {"mean_distance_from_Ca_to_its_5_nearest_N_Å": [2.24, 2.239, 2.24, 2.243, 2.249]}, "saddle": {"mean_distance_from_Ca_to_its_1_nearest_N_Å": [1.992, 1.991, 1.992, 1.993, 1.993]}, "barrier_eV": [0.397, 0.559, 0.73, 0.907, 1.086]}, "uniaxial_stress_along_[1 0 0]_unless_another_is_named": {"strain_%": [-1.0, 0.0, 1.0], "stress_GPa": [-3.56, 0.0, 3.39], "volume_change_per_unit_strain": 0.52, "lowest_form": {"direction": ["[1 0 0]", null, "[1 1 0]"], "mean_distance_from_Ca_to_its_5_nearest_N_Å": [2.241, 2.24, 2.244]}, "saddle": {"direction": ["[1 0 0]", null, "[0 1 0]"], "mean_distance_from_Ca_to_its_1_nearest_N_Å": [1.992, 1.992, 1.993]}, "barrier_eV": [0.669, 0.73, 0.8]}}, "run_times": ["r²SCAN relaxation and search for lower states of the perfect supercell, in the DFT code (160 atoms): 79 s on 8 vCPUs (AMD EPYC).", "r²SCAN relaxation and search for lower states, in the DFT code (161 atoms): 118 s on 8 vCPUs (Intel Xeon).", "r²SCAN relaxations and searches for lower states under strain of the perfect supercell, in the DFT code, 5 runs (160 atoms): 119 to 241 s each on 8 vCPUs (AMD EPYC).", "r²SCAN relaxations and searches for lower states under strain, in the DFT code (161 atoms): 850 s on 8 vCPUs (Intel Xeon).", "r²SCAN saddle search and search for lower states, in the DFT code (161 atoms): 627 s on 8 vCPUs (Intel Xeon).", "r²SCAN saddle searches and searches for lower states under strain, in the DFT code (161 atoms): 2,197 s on 8 vCPUs (Intel Xeon).", "HSE06 relaxation and search for lower states of the perfect supercell, in the DFT code (160 atoms): 27 s on one H200.", "HSE06 relaxation and search for lower states, in the DFT code (161 atoms): 25 s on one H200.", "HSE06 saddle search and search for lower states, in the DFT code (161 atoms): 23 s on one H200.", "PBEsol relaxation and search for lower states of the perfect supercell, in the DFT code (160 atoms): 36 s on 8 vCPUs (AMD EPYC).", "PBEsol relaxation and search for lower states, in the DFT code (161 atoms): 52 s on 8 vCPUs (AMD EPYC).", "PBEsol saddle search and search for lower states, in the DFT code (161 atoms): 48 s on 8 vCPUs (AMD EPYC)."]}